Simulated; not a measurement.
{"formula": "MnGeAs2", "space_group": "I-42d", "property": "relaxed structure and ground state", "method": {"name": "r²SCAN+D4", "program": "dft", "in_general": "The crystal is relaxed with density functional theory in a plane-wave PAW code, using r²SCAN+D4, with spin. That is r²SCAN, a meta-GGA functional, with the D4 correction for dispersion forces. DFT starts from a learned potential's guess (PET-MAD or PET-OMat) where that lies near the starting structure, and from the starting structure too where the guess goes far. A few collinear magnetic orders are tried wherever a moment survives, and the relaxation keeps the starting symmetry unless such an order lowers it. All this is at 0 K, for perfectly ordered crystals, without zero-point energy, spin–orbit coupling or a Hubbard U. D4 adds an attraction between pairs of atoms, whose strength goes by their elements, their numbers of neighbours and their estimated charges, and a term for triples. For many elements the pairs' strength can change abruptly with the number of neighbours, which put steps of up to 40 meV per atom in the energies of their measured crystals as we scaled the cells. Such steps turned up with Be, Na, Mg, K, Ca, Cr, Mn, Fe, Co, Ni, Rb, Sr, Tc, Ru, Pd, In, Sn, Cs, Ba, Eu, Re, Os, Tl and Pb, though seldom with some of them. Smaller ones, of up to about 7 meV per atom, also turned up with some of the other elements, most often Mo and W."}, "notes": ["The dispersion term of r²SCAN+D4 can change abruptly with an atom's number of neighbours. As we scaled measured crystals' cells, this put steps of up to 36 meV per atom in the energies of some with Mn. We didn't check this crystal or its elements' references for such a step. One could make its cell and energy wrong."], "values": {"volume_Å3_per_atom": 23.16, "density_g_per_cm3": 4.97, "formation_energy_eV_per_atom": -0.198, "band_gap_eV": 1.06, "least_direct_gap_eV": 1.43, "magnetic_order": "antiferromagnetic", "net_spin_moment_μB_per_formula_unit": 0.0, "largest_atomic_spin_moment_μB": 4.06}, "structure": {"cell": {"a": 5.801, "c": 11.01}, "sites": [["Mn", "4a", 0, 0, 0], ["Ge", "4b", 0, 0, 0.5], ["As", "8d", 0.2615, 0.25, 0.125]], "relaxed_in": "r²SCAN+D4", "starting_structure": "a calculated one from the Alexandria database", "before_relaxation": {"space_group": "I-42d", "cell": {"a": 5.791, "c": 11.388}, "sites": [["Mn", "4a", 0, 0, 0], ["Ge", "4b", 0, 0, 0.5], ["As", "8d", 0.2445, 0.25, 0.125]]}}, "notes_on_the_results": {"notes": ["Relaxed MnGeAs₂: space group I-42d, 8 atoms in the primitive cell, 23.16 Å³ per atom, 4.97 g/cm³", "Neighbours: Mn has 4 As at 2.51 Å [MnAs₄ tetrahedron]. Ge has 4 As at 2.43 Å [GeAs₄ tetrahedron]. As has 2 Ge at 2.43 Å and 2 Mn at 2.51 Å. The shortest Mn–Mn distance is 4.00 Å, Mn–Ge 4.00 Å and Ge–Ge 4.00 Å.", "Formation energy: −0.198 eV per atom, from antiferromagnetic δ-Mn (space group Im-3m, not its usual form), Ge (space group Fd-3m) and grey As (space group R-3m).", "Magnetism: antiferromagnetic, with no net moment. Spins are opposed in all of the Mn–Mn pairs at 4.00 Å. The spins form alternating (001) layers, 2.8 Å apart. The moments within atomic spheres, whose radii are about 0.4 of each atom's shortest bond and so grow with it, are Mn ±4.06 μB.", "This is the lowest state found from six collinear starts. On the structure relaxed from parallel spins, rougher runs with fewer k-points give the states these energies in meV per Mn, by the share of Mn–Mn pairs that are opposed: this order (all at 4.03 Å and none at 5.83 Å), −128; 3/4 at 4.03 Å and half at 5.83 Å, −106; half at 4.03 Å and none at 5.83 Å, −77; half at 4.03 Å and all at 5.83 Å, −76; parallel, 0. With each relaxed and with the full k-points, this state lies 135 meV per Mn below parallel spins. The list leaves out further states, from −61 up. In the list, the state at 0 is a metal.", "Band gap (r²SCAN+D4): 1.06 eV, indirect, from Γ to the zone-boundary point k = (0, 0, 1). The least direct gap is 1.43 eV, at a point near k = (0, 0, 0.15). Here k is in the reciprocal axes of the conventional cell."]}, "run_times": {"this_calculation": ["The learned potential PET-OMat, first guess at the structure, which DFT may not use (8 atoms): 14 s on 4 vCPUs (AMD EPYC).", "r²SCAN+D4 single point, 6 runs (8 atoms, spin-polarised): from 11 s (75 k-points) to 23 s (432 k-points) on 4 vCPUs (AMD EPYC), summing to 88 s.", "r²SCAN+D4 single point, 4 runs (16 atoms, spin-polarised, light settings): from 10 s (100 k-points) to 17 s (108 k-points) on 16 vCPUs, summing to 51 s.", "r²SCAN+D4 relaxation, 2 runs (8 atoms, spin-polarised): 11 s (75 k-points, 5 steps) and 12 s (200 k-points, 6 steps) on 16 vCPUs (AMD EPYC).", "r²SCAN+D4 single point with band energies (8 atoms, 200 k-points, bands at 49 k-points, spin-polarised): 19 s on 16 vCPUs (AMD EPYC).", "r²SCAN+D4 single point with band energies, 2 runs (8 atoms, 200 k-points, spin-polarised): 17 s (bands at 5 k-points) and 18 s (bands at 7 k-points) on 4 vCPUs (AMD EPYC).", "Together these used 34 vCPU-minutes."]}}